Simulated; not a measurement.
{"formula": "VMoPd4", "space_group": "Pmmm", "property": "magnetic moments under pressure", "method": {"name": "r²SCAN, from cells of slightly less and more volume with the shape and atoms relaxed, at 0 K", "program": "dft", "known_error": "In our tests of r²SCAN on three strongly magnetic metals, the net moment's fall with pressure was within 12% of the measured one in two of them, but three times too small in YFe₂, and in 29 crystals whose d ln m/d ln V was 1 or more, another meta-GGA found no magnetic order in half, and typically differed by a factor of two in the rest."}, "notes": ["The remaining notes are on the crystal's structure and ground state.", "r²SCAN can give a metal moments that are too large, or that the real one lacks, and can choose the wrong order."], "values": {"log_moment_slope_with_log_volume": 2.94, "hydrostatic_bulk_modulus_GPa": 207}, "structure": {"cell": {"a": 2.745, "b": 3.883, "c": 8.223}, "sites": [["V", "1a", 0, 0, 0], ["Mo", "1h", 0.5, 0.5, 0.5], ["Pd", "2q", 0, 0, 0.334], ["Pd", "2t", 0.5, 0.5, 0.1636]], "relaxed_in": "r²SCAN", "starting_structure": "a calculated one from the Open Quantum Materials Database"}, "ground_state": {"method": "r²SCAN", "program": "dft", "energy_above_hull_meV_per_atom": 10, "magnetic_order": "antiferromagnetic"}, "notes_on_the_results": {"notes": ["With 2% less and more volume (steps of 0.02 in ln V), and the shape and atoms relaxed, in the same magnetic order, the pressure changes by +4.35 and −3.92 GPa, which is a bulk modulus of 207 GPa. Each 1% of volume changes a by 0.37%, b by 0.29% and c by 0.34%.", "The integral of the spin density's size, which is 0.33 μB per atom, changes by −5.96% when squeezed and by +5.80% when stretched, so d ln m/d ln V is 2.94."]}, "run_times": {"this_property": ["r²SCAN relaxation in a fixed cell, 8 runs (24 atoms, 297 k-points, spin-polarised): from 2.1 min (3 steps) to 4.8 min (2 steps) on 16 vCPUs (Intel Xeon), summing to 23 min."]}}